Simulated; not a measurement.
{"formula": "CaLu2O4", "space_group": "Pnma", "property": "phonon spectrum", "method": {"name": "harmonic phonons by finite displacements in r²SCAN", "program": "The DFT code for the forces and phonopy 4.13 for the interpolation, with our own scripts for the force constants and sums", "known_error": "In our tests of r²SCAN on insulators without moments, the highest optical frequency at Γ, without any longitudinal shift, was typically 1.3% from the measured one (91 crystals) and the entropy at 298 K 1.2% (62), with nine in ten within about 6 and 4%, but one soft polar mode was 30% too low."}, "notes": ["The force constants are from frozen waves at 12 distinct wavevectors, on a superlattice that is at least 13 Å across.", "The LO–TO splitting is from Born charges and ε∞ found by perturbation theory with r²SCAN.", "The optical frequencies at Γ are without the shift of the longitudinal modes.", "The sums over the modes are given whether or not the crystal survives to each temperature, and leave out anharmonicity and thermal expansion.", "An instability between the calculated wavevectors could be missed, as could a weak one to a uniform strain.", "The Debye temperature is that of a Debye spectrum with the same mean frequency, and can lie far from the usual one, which rests on the sound waves.", "The dispersion's lines are in the reciprocal axes of the conventional cell, and run from Γ up to the wave that doubles the primitive cell. A point with * is interpolated, which is least sure for the lowest branches, and can make a real mode imaginary. At ζ = 0 the longitudinal modes have their shift for that direction.", "Wavevectors q are in the reciprocal axes of the conventional cell.", "The remaining notes are on the crystal's structure and ground state.", "The gap in r²SCAN is typically 20 to 30% too narrow, by our tests."], "structure": {"cell": {"a": 9.692, "b": 3.285, "c": 11.549}, "sites": [["Ca", "4c", 0.2454, 0.25, 0.1489], ["Lu", "4c", 0.0769, 0.25, 0.8895], ["Lu", "4c", 0.0786, 0.25, 0.3876], ["O", "4c", 0.0781, 0.25, 0.5801], ["O", "4c", 0.2866, 0.25, 0.8185], ["O", "4c", 0.3685, 0.25, 0.5214], ["O", "4c", 0.491, 0.25, 0.2858]], "relaxed_in": "r²SCAN", "starting_structure": "a measured one from the Crystallography Open Database"}, "values": {"has_imaginary_modes": false, "highest_frequency_cm-1": 667, "optical_frequencies_at_gamma_cm-1": [38, 57, 59, 72, 76, 77, 78, 84, 88, 93, 99, 104, 109, 114, 115, 115, 119, 119, 124, 124, 138, 143, 145, 151, 161, 162, 165, 186, 204, 220, 221, 223, 241, 242, 243, 255, 260, 264, 269, 278, 280, 281, 286, 294, 296, 303, 308, 316, 324, 328, 334, 351, 352, 354, 372, 372, 378, 379, 387, 411, 413, 443, 447, 457, 463, 465, 467, 468, 470, 477, 491, 496, 496, 506, 555, 570, 588, 630, 636, 647, 663], "highest_longitudinal_frequency_at_gamma_cm-1": 667, "frequencies_at_zone_boundary_cm-1": {"q = (0, 0, 1/2)": [38, 38, 41, 41, 70, 70, 71, 71, 82, 82, 83, 83, 94, 94, 94, 94, 105, 105, 115, 115, 122, 122, 131, 131, 148, 148, 162, 162, 168, 168, 187, 187, 223, 223, 237, 237, 242, 242, 267, 267, 268, 268, 272, 272, 292, 292, 301, 301, 308, 308, 327, 327, 343, 343, 352, 352, 372, 372, 373, 373, 402, 402, 410, 410, 459, 459, 465, 465, 466, 466, 469, 469, 493, 493, 503, 503, 554, 554, 581, 581, 640, 640, 665, 665], "q = (1/2, 0, 0)": [42, 42, 43, 43, 67, 67, 68, 68, 79, 79, 86, 86, 92, 92, 95, 95, 115, 115, 117, 117, 120, 120, 134, 134, 152, 152, 155, 155, 174, 174, 193, 193, 227, 227, 233, 233, 236, 236, 257, 257, 260, 260, 277, 277, 298, 298, 303, 303, 310, 310, 319, 319, 352, 352, 367, 367, 372, 372, 379, 379, 397, 397, 416, 416, 435, 435, 461, 461, 466, 466, 469, 469, 493, 493, 500, 500, 564, 564, 588, 588, 635, 635, 654, 654], "q = (1/2, 0, 1/2)": [54, 54, 57, 57, 61, 61, 67, 67, 82, 82, 86, 86, 92, 92, 93, 93, 108, 108, 118, 118, 119, 119, 130, 130, 150, 150, 158, 158, 178, 178, 182, 182, 226, 226, 233, 233, 244, 244, 264, 264, 265, 265, 270, 270, 295, 295, 304, 304, 313, 313, 318, 318, 352, 352, 362, 362, 372, 372, 374, 374, 405, 405, 414, 414, 442, 442, 458, 458, 466, 466, 469, 469, 493, 493, 500, 500, 566, 566, 579, 579, 646, 646, 652, 652], "q = (0, 1/2, 0)": [85, 85, 92, 92, 99, 99, 100, 100, 114, 114, 121, 121, 124, 124, 131, 131, 140, 140, 151, 151, 180, 180, 182, 182, 191, 191, 191, 191, 212, 212, 222, 222, 225, 225, 235, 235, 246, 246, 252, 252, 296, 296, 303, 303, 310, 310, 315, 315, 348, 348, 351, 351, 364, 364, 385, 385, 398, 398, 403, 403, 409, 409, 416, 416, 433, 433, 446, 446, 452, 452, 459, 459, 477, 477, 491, 491, 565, 565, 576, 576, 581, 581, 586, 586], "q = (0, 1/2, 1/2)": [86, 86, 92, 92, 96, 96, 98, 98, 119, 119, 124, 124, 124, 124, 125, 125, 139, 139, 151, 151, 179, 179, 184, 184, 190, 190, 194, 194, 208, 208, 220, 220, 229, 229, 234, 234, 247, 247, 250, 250, 294, 294, 302, 302, 310, 310, 315, 315, 346, 346, 352, 352, 377, 377, 385, 385, 389, 389, 398, 398, 415, 415, 418, 418, 440, 440, 446, 446, 447, 447, 456, 456, 477, 477, 490, 490, 566, 566, 577, 577, 581, 581, 585, 585], "q = (1/2, 1/2, 0)": [87, 87, 87, 87, 100, 100, 100, 100, 115, 115, 115, 115, 129, 129, 129, 129, 147, 147, 147, 147, 184, 184, 184, 184, 190, 190, 190, 190, 215, 215, 215, 215, 230, 230, 230, 230, 249, 249, 249, 249, 298, 298, 298, 298, 318, 318, 318, 318, 349, 349, 349, 349, 367, 367, 367, 367, 406, 406, 406, 406, 416, 416, 416, 416, 433, 433, 433, 433, 466, 466, 466, 466, 475, 475, 475, 475, 572, 572, 572, 572, 583, 583, 583, 583], "q = (1/2, 1/2, 1/2)": [89, 89, 89, 89, 96, 96, 96, 96, 119, 119, 119, 119, 128, 128, 128, 128, 146, 146, 146, 146, 181, 181, 181, 181, 192, 192, 192, 192, 214, 214, 214, 214, 231, 231, 231, 231, 248, 248, 248, 248, 298, 298, 298, 298, 318, 318, 318, 318, 352, 352, 352, 352, 367, 367, 367, 367, 400, 400, 400, 400, 419, 419, 419, 419, 436, 436, 436, 436, 467, 467, 467, 467, 471, 471, 471, 471, 573, 573, 573, 573, 582, 582, 582, 582]}, "dispersion_cm-1": {"(ζ, 0, 0)": {"ζ = 0": [0, 0, 0, 56, 57, 59, 72, 76, 77, 78, 84, 88, 93, 99, 104, 109, 114, 115, 115, 119, 119, 124, 124, 138, 145, 150, 161, 162, 165, 181, 186, 204, 220, 221, 225, 241, 242, 243, 255, 260, 264, 269, 280, 281, 286, 294, 296, 303, 303, 316, 324, 328, 334, 351, 352, 354, 372, 372, 378, 379, 387, 411, 413, 425, 443, 447, 457, 463, 465, 467, 468, 470, 491, 494, 496, 506, 553, 570, 588, 588, 634, 636, 647, 663], "ζ = 1/4*": [23, 24, 40, 52, 56, 67, 67, 71, 72, 82, 86, 89, 94, 97, 98, 106, 113, 116, 117, 118, 118, 123, 124, 141, 142, 151, 161, 164, 167, 177, 186, 203, 223, 224, 227, 232, 240, 248, 249, 259, 262, 267, 278, 278, 290, 298, 298, 300, 308, 314, 321, 326, 350, 351, 352, 358, 372, 372, 374, 381, 394, 409, 414, 418, 441, 441, 458, 462, 465, 466, 469, 470, 492, 494, 497, 503, 558, 569, 588, 588, 635, 636, 649, 660], "ζ = 1/2": [42, 42, 43, 43, 67, 67, 68, 68, 79, 79, 86, 86, 92, 92, 95, 95, 115, 115, 117, 117, 120, 120, 134, 134, 152, 152, 155, 155, 174, 174, 193, 193, 227, 227, 233, 233, 236, 236, 257, 257, 260, 260, 277, 277, 298, 298, 303, 303, 310, 310, 319, 319, 352, 352, 367, 367, 372, 372, 379, 379, 397, 397, 416, 416, 435, 435, 461, 461, 466, 466, 469, 469, 493, 493, 500, 500, 564, 564, 588, 588, 635, 635, 654, 654]}, "(0, ζ, 0)": {"ζ = 0": [0, 0, 0, 38, 57, 59, 72, 77, 77, 78, 84, 88, 93, 99, 104, 109, 114, 115, 115, 119, 121, 124, 124, 138, 143, 145, 151, 161, 162, 165, 186, 204, 220, 221, 223, 241, 242, 243, 255, 264, 269, 278, 280, 281, 286, 294, 296, 303, 308, 316, 324, 328, 334, 351, 352, 354, 372, 372, 378, 379, 387, 411, 413, 443, 445, 447, 457, 463, 465, 467, 468, 477, 491, 496, 496, 506, 555, 570, 588, 589, 630, 636, 647, 663], "ζ = 1/4": [58, 69, 75, 81, 85, 85, 96, 99, 104, 108, 114, 122, 126, 128, 132, 137, 138, 139, 147, 149, 150, 151, 157, 163, 167, 170, 179, 182, 192, 197, 198, 201, 213, 218, 223, 223, 227, 229, 237, 239, 269, 282, 283, 291, 297, 308, 315, 323, 341, 343, 346, 356, 361, 362, 369, 370, 375, 386, 387, 399, 402, 404, 421, 423, 435, 443, 445, 450, 456, 466, 470, 482, 482, 483, 483, 485, 564, 575, 580, 582, 605, 607, 613, 619], "ζ = 1/2": [85, 85, 92, 92, 99, 99, 100, 100, 114, 114, 121, 121, 124, 124, 131, 131, 140, 140, 151, 151, 180, 180, 182, 182, 191, 191, 191, 191, 212, 212, 222, 222, 225, 225, 235, 235, 246, 246, 252, 252, 296, 296, 303, 303, 310, 310, 315, 315, 348, 348, 351, 351, 364, 364, 385, 385, 398, 398, 403, 403, 409, 409, 416, 416, 433, 433, 446, 446, 452, 452, 459, 459, 477, 477, 491, 491, 565, 565, 576, 576, 581, 581, 586, 586]}, "(0, 0, ζ)": {"ζ = 0": [0, 0, 0, 38, 57, 59, 72, 76, 77, 79, 84, 88, 93, 99, 104, 109, 114, 115, 115, 119, 119, 124, 129, 138, 143, 145, 151, 161, 162, 165, 186, 205, 221, 223, 234, 242, 243, 243, 255, 260, 264, 269, 278, 280, 281, 294, 294, 303, 308, 316, 324, 328, 334, 351, 352, 354, 372, 372, 378, 379, 387, 411, 412, 413, 447, 457, 463, 465, 467, 468, 470, 477, 491, 496, 496, 506, 552, 555, 576, 588, 630, 647, 663, 667], "ζ = 1/4*": [20, 22, 40, 51, 53, 54, 69, 75, 81, 84, 84, 90, 92, 97, 98, 101, 109, 114, 115, 115, 120, 123, 126, 140, 144, 150, 152, 160, 165, 171, 182, 199, 222, 223, 236, 239, 242, 243, 261, 262, 266, 269, 275, 278, 283, 295, 297, 303, 308, 313, 325, 328, 338, 350, 351, 352, 369, 372, 372, 383, 392, 408, 410, 412, 453, 458, 462, 465, 466, 469, 470, 473, 492, 495, 499, 505, 553, 554, 577, 585, 633, 645, 664, 666], "ζ = 1/2": [38, 38, 41, 41, 70, 70, 71, 71, 82, 82, 83, 83, 94, 94, 94, 94, 105, 105, 115, 115, 122, 122, 131, 131, 148, 148, 162, 162, 168, 168, 187, 187, 223, 223, 237, 237, 242, 242, 267, 267, 268, 268, 272, 272, 292, 292, 301, 301, 308, 308, 327, 327, 343, 343, 352, 352, 372, 372, 373, 373, 402, 402, 410, 410, 459, 459, 465, 465, 466, 466, 469, 469, 493, 493, 503, 503, 554, 554, 581, 581, 640, 640, 665, 665]}}, "density_of_states": {"bin_width_cm-1": 40, "percent_of_modes": [0, 4, 12, 11, 8, 9, 4, 9, 6, 8, 7, 9, 3, 0, 6, 2, 1]}, "mean_frequency_cm-1": 295, "mean_frequency_by_element_cm-1": {"Ca": 199, "Lu": 141, "O": 396}, "debye_temperature_of_the_mean_frequency_K": 565, "widest_gap_cm-1": 46, "branch_groups": [{"branches": 76, "range_cm-1": [0, 506], "kinetic_energy_percent": {"O": 53, "Lu": 31, "Ca": 16}}, {"branches": 8, "range_cm-1": [552, 667], "kinetic_energy_percent": {"O": 97}}], "zero_point_energy_meV_per_atom": 54.8, "vibrational_free_energy_meV_per_atom": {"50 K": 55, "100 K": 53, "200 K": 41, "298 K": 22, "600 K": -77, "1000 K": -265}, "vibrational_entropy_J_per_K_mol_atoms": {"50 K": 1.7, "100 K": 6.2, "200 K": 15.5, "298 K": 23.0, "600 K": 38.7, "1000 K": 51.0}, "isochoric_heat_capacity_J_per_K_mol_atoms": {"50 K": 3.8, "100 K": 9.6, "200 K": 17.1, "298 K": 20.6, "600 K": 23.7, "1000 K": 24.5}, "isochoric_specific_heat_at_298_K_J_per_g_K": 0.317, "mean_on_site_force_constant_N_per_m": {"Ca": 107, "Lu": 265, "O": 163}, "rms_displacement_along_one_axis_at_298_K_Å": {"Ca": 0.087, "Lu": 0.063, "O": 0.081}, "rms_displacement_along_one_axis_at_0_K_Å": {"Ca": 0.049, "Lu": 0.029, "O": 0.056}, "rms_displacement_by_axis_at_298_K_Å": {"Ca": {"a": 0.091, "b": 0.085, "c": 0.085}, "Lu": {"a": 0.068, "b": 0.058, "c": 0.064}, "O": {"a": 0.088, "b": 0.074, "c": 0.08}}}, "ground_state": {"method": "r²SCAN", "program": "dft", "energy_above_hull_meV_per_atom": 32, "magnetic_order": "none"}, "notes_on_the_results": {"notes": ["The zone's boundary is listed only where a wave doubles the cell. The softest mode there has 79% of its kinetic energy on Lu and 13% on O, and moves the atoms mostly along a."]}, "run_times": {"this_property": ["r²SCAN single point (28 atoms, 32 k-points): 34 s on 4 vCPUs (AMD EPYC).", "r²SCAN single point, 158 runs: from 13 s (28 atoms, 32 k-points) to 2.7 min (112 atoms, 8 k-points) on 16 vCPUs, summing to 1.8 h.", "r²SCAN DFPT permittivity and Born charges with their ground state (28 atoms, 24 k-points, further k-points of its own for the field's response): 27 s on 16 vCPUs (AMD EPYC).", "phonopy, phonon spectrum and thermal properties from given force constants (28 atoms): 10 s on 4 vCPUs (Intel Xeon).", "phonopy, phonon density of states from given force constants (28 atoms): 3 s on 4 vCPUs (Intel Xeon).", "phonopy, phonon dispersion from given force constants (28 atoms): 2 s on 4 vCPUs (Intel Xeon).", "Together these used 29 vCPU-hours."]}}